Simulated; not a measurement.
{"formula": "PbTh(AsO4)2", "space_group": "C2/m", "property": "refractive index and optical absorption", "method": {"name": "r²SCAN by independent particles, moved to HSE06's gap, without excitons, local fields, phonons or spin–orbit coupling", "program": "dft", "known_error": "In our tests on 54 crystals with direct gaps over 1.2 eV, it missed the refractive index measured below the gap by 3% on average, while Abbe numbers were about a quarter too high, and absorption near the edge was often only half the measured."}, "notes": ["The onsets share the error of HSE06's gap. In our tests on 56 compounds of Tl, Pb or Bi, HSE06 without spin–orbit coupling missed the measured gap by 0.5 eV on average, and was usually too wide.", "Coordinates of k are in the reciprocal axes of the conventional cell.", "The remaining notes are on the crystal's structure and ground state.", "The gap in r²SCAN is typically 20 to 30% too narrow, by our tests.", "With spin–orbit coupling a gap in r²SCAN is usually too narrow, so it needn't be nearer the real one than the gap without."], "caution": "Some of these results are doubtful; see the notes after them.", "structure": {"cell": {"a": 8.473, "b": 5.764, "c": 8.072, "beta": 89.03}, "sites": [["Pb", "2a", 0, 0, 0], ["Th", "2c", 0, 0, 0.5], ["As", "4i", 0.3749, 0, 0.2531], ["O", "4i", 0.2602, 0, 0.4279], ["O", "4i", 0.2888, 0, 0.0712], ["O", "8j", 0.0134, 0.2556, 0.7263]], "relaxed_in": "r²SCAN", "starting_structure": "a calculated one from the Alexandria database"}, "values": {"refractive_index_at_long_wavelengths": 1.84, "electronic_permittivity": 3.38, "refractive_index_at_589_nm": 1.87, "refractive_index_at_589_nm_by_polarisation": {"along b": 1.83, "nearly perpendicular to the bc plane": 1.86, "at 10° from c": 1.92}, "birefringence_at_long_wavelengths": 0.081, "birefringence_at_589_nm": 0.085, "abbe_number": 37, "onset_of_direct_absorption_at_1_per_μm_eV": 5.61, "onset_above_band_gap_eV": 0.09, "onset_of_direct_absorption_at_10_per_μm_eV": 5.75, "direct_absorption_at_589_nm_per_μm": 0, "efficiency_of_an_ideal_solar_cell_0.5_μm_thick_by_direct_absorption_percent": 0.0}, "ground_state": {"method": "r²SCAN", "program": "dft", "energy_above_hull_meV_per_atom": 35, "magnetic_order": "none"}, "notes_on_the_results": {"notes": ["Every transition is moved up by 0.89 eV, which makes the least direct gap 5.61 eV, as in HSE06. The band gap in HSE06 is 5.52 eV, and without phonons nothing is absorbed between the two.", "The transition across r²SCAN's least direct gap, at the zone-boundary point k = (0.5, 0.5, 0.5), is allowed: its Kane energy 2|p|²/m is 1.55 eV, as a mean over polarisations.", "The polarisations' onsets lie close together: their spread, from where one reaches 1 per μm to where all do, is 0.02 eV.", "Up to 13 eV, the mean ε₂, smoothed by 0.1 eV, has peaks of 2.2 at 5.9 eV, 4.6 at 7.6 eV and 4.1 at 8.8 eV.", "Spin–orbit coupling, which is left out, narrows the least direct gap by 0.45 eV, and may move the onsets by as much."]}, "run_times": {"this_property": ["HSE06 single point with band energies (12 atoms, 30 k-points, bands at 7 k-points): 34 s on 16 vCPUs (Intel Xeon).", "r²SCAN single point with independent-particle optics (12 atoms, 96 k-points, 48-point k-mesh for the optics, 105 bands, k·p interpolation between the k-points): 65 s on 4 vCPUs (Intel Xeon).", "r²SCAN single point with independent-particle optics (12 atoms, 96 k-points, 1 k-point for the optics, 37 empty bands): 25 s on 4 vCPUs (Intel Xeon).", "Together these used 15 vCPU-minutes."]}}